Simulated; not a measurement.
{"formula": "YSc3", "space_group": "Imm2", "property": "electric field gradients and quadrupole couplings", "method": {"name": "r²SCAN", "program": "dft", "known_error": "In our tests on 74 crystals, none a known magnet or with a U, 83 quadrupole couplings lay typically 10% from the measured ones, but small ones can be far off, and in four salts with nearly degenerate d orbitals Fe's Mössbauer splittings were mostly 1.6 to 3 times too large."}, "notes": ["The gradients are for atoms at rest. Vzz is the tensor's principal value of largest size. A coupling is the size of eQVzz/h, for the isotope's tabulated quadrupole moment Q (Stone, IAEA, INDC(NDS)-0833, 2021). A site's number counts its element's sites in the structure's order.", "The gradients are those of the magnetic state, whose order, uneven filling of the orbitals or slight distortion can give a site a gradient or an asymmetry that the structure's symmetry forbids. Where it makes a site's atoms differ, the largest is given. An NQR line leaves out the hyperfine field of that order, which would split it.", "The remaining notes are on the crystal's structure and ground state.", "r²SCAN can give a metal moments that are too large, or that the real one lacks, and can choose the wrong order."], "caution": "Some of these results are doubtful; see the notes after them.", "structure": {"cell": {"a": 3.389, "b": 10.956, "c": 5.839}, "sites": [["Y", "2a", 0, 0, 0], ["Sc", "2b", 0, 0.5, 0.0054], ["Sc", "4d", 0, 0.2454, 0.3394]], "relaxed_in": "r²SCAN", "starting_structure": "a calculated one from the Alexandria database"}, "values": {"sites": {"Y": {"Vzz_1e21_V_per_m2": 1.05, "asymmetry": 0.61}, "Sc1": {"Vzz_1e21_V_per_m2": 0.08, "asymmetry": 0.86, "Vzz_axis": "along b", "isotope": "45Sc", "quadrupole_coupling_size_MHz": 0.428, "highest_NQR_line_MHz": 0.084}, "Sc2": {"Vzz_1e21_V_per_m2": 0.32, "asymmetry": 0.38, "Vzz_axis": "towards a neighbouring Y", "isotope": "45Sc", "quadrupole_coupling_size_MHz": 1.7, "highest_NQR_line_MHz": 0.358}}}, "ground_state": {"method": "r²SCAN", "program": "dft", "energy_above_hull_meV_per_atom": 40, "magnetic_order": "ferromagnetic"}, "notes_on_the_results": {"notes": ["At Y, a coarser mesh of k-points may change the gradient by up to a quarter, or by 0.04 × 10²¹ V/m² where it is small.", "Where the asymmetry is near 1, Vzz's sign and axis say little.", "The remaining notes are on the crystal's structure and ground state.", "Another structure of this formula, one built by analogy with a form of Lu₃Y, in space group P6_3/mmc, lies 16 meV per atom below the crystal."]}, "run_times": {"this_property": ["r²SCAN single point with electric field gradients, 2 runs (4 atoms, spin-polarised): 70 s (3,645 k-points) and 1.8 min (10,240 k-points) on 16 vCPUs (AMD EPYC)."]}}